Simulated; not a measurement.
{"film": "ZrSi2", "face": "ZrSi₂(021)", "precursor": "ZrCpCl3", "co_reactants": ["SiCl4", "H2"], "abbreviations": {"CpH": "cyclopentadiene, C5H6", "Cp": "cyclopentadienyl, C5H5"}, "about": "A calculated cycle of thermal atomic layer deposition (ALD), in growth on one face of the film itself, so it says nothing of nucleation on another material. Its values are calculated, and use a measurement only where they say so. The precursor and the process may never have been tried, and volatility wasn't calculated. * marks an adsorbed species, (g) a gas and (s) a solid. Formulas show which atoms are joined, and no multiple bonds.", "caveat": "In rev-vdW-DF2's tests of this slab with Cl, CO and an adatom, a finer k-mesh than the energies' moved an energy of adsorption by up to 0.02 eV (1.3%), a wider cell (where the site was the same) by 0.03 eV (2.3%), and more held layers by 0.10 eV (7.1%), where the percentages are of those energies' mean size. By rev-vdW-DF2's static energies this ending would take up more Si even at the film's Si-poor limit, so a lone fragment here binds to a face that would probably be partly covered.", "series": ["Thermal ALD on ZrSi₂(021) with SiCl4 and then H2, in which the metal's precursor changes", "Thermal ALD on ZrSi₂(021) from ZrCpCl3, in which the co-reactant changes", "Thermal ALD from ZrCpCl3 and SiCl4 and then H2, in which the film or its face changes"], "conditions": "ZrCpCl3 at 10 Pa for 2 s, then SiCl4 at 100 Pa for 10 s, then H2 at 100 Pa for 10 s, each followed by 5 s in vacuum.", "method": {"slab": "The slab was cut from the crystal at rev-vdW-DF2's lattice (a = 3.698, b = 14.789, c = 3.674 Å), and is 8.9 Å thick, with its lowest 56% of atoms held and Si outermost. In rev-vdW-DF2 it had the lowest surface energy, by only 2.8%, of 36 endings of 9 low-index faces that aren't polar, each in its smallest cell, at chemical potentials midway between those of the film's equilibria with its two neighbouring solids.", "dft": "Plane-wave PAW DFT in our DFT code. Each adsorbed fragment and each step was calculated alone on a slab about 11 to 14 Å wide. Learned potentials proposed poses and paths, and rev-vdW-DF2 gave the structures and the adsorbates' harmonic vibrations. r²SCAN+rVV10, optB88-vdW and RPBE are single points on those. optB88-vdW is close kin to rev-vdW-DF2, so their agreement shows little. RPBE has no dispersion, and can leave a molecule unbound on those structures, which acts as a false barrier to its landing, so its kinetics means little for bulky precursors.", "network": "The steps were listed by rule: the loss of each ligand, the scissions of small fragments, chosen transfers of H and of ligands, and the ways to volatile products. A step outside that list may be faster. A metal complex or silane that any of our cycles doses is taken only in the pose in which it lands, even where a step makes it on the face. Some have a form that is lower by 0.2 to about 2 eV, so such a step can be far too slow. A larger ligand breaks down only by the one or two routes that a rough search with the learned potential PET-MAD found easiest, and takes H in one order. That choice matters: for one Ru precursor, adding other cycles' carbon fragments cut the growth 7 to 600 times, and the precursor's own deposition thousands of times.", "rates": "Harmonic transition-state theory, on the adsorbates' own modes less a saddle's lowest, with those under 50 cm⁻¹ raised to that, and ideal gases with their full entropy. There's no tunnelling, and equivalent paths count once. Diffusion and a molecule's landing in its adsorbed state are assumed to have no barrier. An atom joins or leaves a solid, with no barrier, as a bare adatom. On a flat face a lone one usually lies well above the solid, so the last ligand may leave more easily at a real step or island. A metal atom can also do so with one of the face's O, as at a kink, and in a further run with one halogen. Either can give etching, which may or may not be real. Where DFT's layers of a compound film's own elements, or of Al or Zn, gather into islands, atoms also pass straight between those and the solids, which can speed etching as well as growth, though a step's values are a lone adatom's. Other atoms first have to leave theirs.", "simulation": "Our own mean-field rate equations, with 15 sites a nm² and nothing fitted to measurements, ran from the clean face for up to 100 cycles. Residues can go on building up for thousands, so even a growth that isn't marked as still changing may later fall, or stop. By-products never return, one with a metal, Si or B but no C or H leaves no faster than its vapour pressure in that functional allows (where it isn't also a reactant, and the calculated solids and 100 Pa of O2 can make it up; RPBE's is often many powers of ten above the others', and can give false etching), and the face keeps its structure. In a cycle, residues stay on top and block the face, and a solid that their chemical potentials favour is only noted. The precursor was also run by itself, on the steps that all its cycles on this face share, and once more with its metal's carbides, nitrides, oxides and phosphides free to grow and one atomic layer of the film within reach. Any carbon of its own can also become graphite, with no barrier, in a third such run, and in no other. In those three its own O, and its N except on a nitride, are crowded as its other fragments are. No other solid has a surface of its own, so the model can miss the growth of an oxide that ends a real window. The cycles ended sooner only where they repeated exactly, or were very slow to integrate. Any others are marked as still changing if their deposit varied by over 5% plus 0.005 atoms a nm² in the last 30, unless they swing. A swing's mean can depend on the time steps. The metal and each calculated compound of the film's two elements can grow, with no barrier to nucleation or to mixing, though a bare metal atom reaches a compound only through its pure solid, and one atomic layer of the earlier film can react in each cycle, or in the whole of a reactant's run by itself. Many windows rest on that depth. Si or B that nothing takes up stays adsorbed, so its dose limits itself by assumption. Bare foreign adatoms that are under 1e-20 a site name no solid, unless the face also holds islands of them, or bare carbon chains.", "crowding": "A fragment's binding weakens as in DFT's layers of it, or of one with the same two or more atoms other than H, and steeply beyond the densest, which a small cell can make too sharp for a large ligand. Any other, and NH3, is raised by the layer's spreading pressure times its van der Waals footprint, and if it's volatile by at most its binding. Any attraction in DFT's layers is left out, unless single atoms gather into islands. A gas with a calculated vapour pressure counts as volatile above 1e-4 Pa, a sharp switch that can itself start or stop the growth. Only this cycle's own layers lend their curves, so another cycle on this face may crowd the same fragment differently. A molecule that may lie on top of the layer takes almost no room, so one that evaporates slowly can pile up past a layer. A metal complex's saddle is raised as its reactants are, and any other by the mean of its two sides. There are no hydrogen bonds between unlike species, so NH3 and H2O are hindered too much. In 5678 of our rev-vdW-DF2 calculations of a fragment or a saddle in a layer of another, made after this rule was chosen, the mean rise was 0.52 eV, and 0.80 eV by this rule, whose mean error was 0.50 eV (77% of the rises' mean size). 40% of those layers were of O, CO, Cl or F, and 75% on pure metals. A full layer can jam, since a step's products need their whole size in it, which can give a false lack of growth. Growth can be very sensitive to those sizes: making one residue 7% smaller cut one cycle's a hundredfold, and giving fragments that differ only in H their own sizes, in place of one, moved some onsets by over 200 K, in several functionals alike. The model also assumes that H crowds only H, that bare metal atoms crowd only each other, that a co-reactant's own O, N, halogen, Si, B, Al or Zn species crowd only each other (but for O beside a halide or oxide precursor), and that all the rest crowd each other. In DFT's layers those groups do crowd each other. The assumption stands in for a real layer's defects and for reactions on top of it, so the groups' amounts can add up to more than a real face holds. One further run has a single group. Where a layer was calculated in two cells, and its lone fragment binds more strongly in the wider one than in the narrower, that gain is left out, as is any smaller repulsion."}, "checks_against_measurements": ["This model missed our pass mark against published processes (70% of each outcome right, and temperatures within 50 K, better than guessing their median and 75% in order). So did an earlier version, whose cases guided its changes. It ran at its own doses, on flat faces, and is fitted to no case, but wasn't built blind to any. Growth counted, self-limited or not, at any temperature that the paper tried, unless one foreign solid stayed favoured. The figures are rev-vdW-DF2's. Its new cases are too few for a pass. Of 6 processes that grew the metal, it grew it in 3, but all of those are just old cases with one more dose. In 6 that grew an oxide or a nitride, it grew no metal, but nothing else either. For 7 precursors, its temperatures of decomposition were a mean 219 K from the published ones (42% of the absolute temperature; +162 K with its sign), or 120 K (23%; +40 K) if their carbon can become graphite, against 85 K for guessing their median. Many of the published ones are only upper bounds, and one is disputed. On the old cases, which are no test of the changes, it grew the metal in 19 of the 24 that did (RPBE in 4, and rev-vdW-DF2 in 2 if every adsorbate crowds every other), and wrongly in 3 of the 11 that didn't. It was off by 78 K (16%; +58 K) in 18 lowest reported temperatures of growth, against 47 K for guessing, and by 267 K (50%; +255 K) in 8 of decomposition, or 126 K (24%; +37 K) with graphite, against 86 K. Temperatures outside 50 to 650 °C count as those ends, and without graphite 9 of the 15 precursors didn't decompose below 650 °C. Most of the processes that grew the metal burn the ligands of Ru, Rh or Ir, and none confirms the model's growth from a chloride, or of a silicide or an aluminide.", "The model also missed our pass mark on published processes for Co, Cu, Ni, Pt, W and four nitrides, with no silicide or aluminide among them. They were listed beforehand, but the model was then changed after runs on closely related cycles, and a few weren't calculated. In rev-vdW-DF2 it grew the metal in 13 of 15 that did (7 if every adsorbate crowds every other, and 4 in RPBE), though two of those were only a Cu precursor's own decomposition. The count stayed at 13 until more of nitrogen's steps were added, which made it 14, but that came after these results had been seen, so the gain is no test. It grew the metal in just 2 of 12 more that had been set aside as poorer tests. It grew a conducting nitride in 2 of 10 that did, and only from 450 °C. Of 28 that gave an oxide, another nitride or nothing, it wrongly grew the conductor in 11 (4 with that crowding), and nothing in 14. With O₂ or O₃ as the only co-reactant, all 12 processes of Co, Cu, Ni and W really gave oxides, but it gave the metal in 7. It was off by a mean 122 K (23% of the absolute temperature; +89 K with its sign) in 11 lowest reported temperatures of growth, most of all on the nitrides, against 79 K for guessing their median. In 11 temperatures of decomposition, many only bounds and none on Cu or Ni, it was off by 264 K (51%; +264 K), or 135 K (26%; +84 K) with graphite, against 66 K. Those figures count as 650 °C the 2 that didn't grow below that, and the 7 that didn't decompose (1 with graphite).", "Against the tabulated enthalpies of 26 whole reactions of 12 precursors (halides, carbonyls and RuO₄), for each molecule of precursor, the mean absolute error was 1.57 eV (47% of the mean size) in rev-vdW-DF2, 1.59 (47%) in r²SCAN+rVV10, 1.94 (57%) in optB88-vdW and 1.76 (52%) in RPBE. Every one was too far uphill in every method, so the methods' spread doesn't show this error. VASP repeated three of them in all but RPBE, and was a further 0.05 to 0.36 eV uphill (2% to 13% of the error). In rev-vdW-DF2, 93 differences between them of over 0.3 eV (5.1 on average) were 15% off, and 95% had the right sign. So rev-vdW-DF2 missed our pass mark (0.5 eV and 15%). For 3 that burn two precursors' ligands, the mean absolute error was 5.53 eV (8.9% of the mean size) in rev-vdW-DF2, 4.46 (7.1%) in r²SCAN+rVV10, 5.67 (9.1%) in optB88-vdW and 4.88 (7.8%) in RPBE. So rev-vdW-DF2 missed our pass mark (the same).", "Against 15 barriers of small molecules on Ru, Rh, Ir and NiAl, derived from measurements (three are those of functionals that match molecular beams, one of them RPBE), the mean absolute error was 0.41 eV (46% of the mean size) in rev-vdW-DF2, 0.50 (55%) in r²SCAN+rVV10, 0.35 (39%) in optB88-vdW and 0.16 (18%) in RPBE. On average rev-vdW-DF2 put the 7 from the gas 0.56 eV (77%) too low, the 5 splittings on the surface 0.29 eV (31%) too low and the 3 recombinations 0.28 eV (22%) too high. In rev-vdW-DF2, 29 differences between them of over 0.2 eV (0.87 on average) were 58% off, and 86% had the right sign. So rev-vdW-DF2 missed our pass mark (0.2 eV and 25%, with differences under 50% off and 85% right in sign). RPBE met it. Trends between faces are barely tested. No measured case had a halogen, a precursor or a large ligand, or was on Mo or a silicide.", "Against 9 binding energies of H, O and small molecules on Ru, Rh and Ir, derived from measurements, the mean absolute error was 0.33 eV (29% of the mean size) in rev-vdW-DF2, 0.49 (43%) in r²SCAN+rVV10, 0.33 (29%) in optB88-vdW and 0.29 (25%) in RPBE. In rev-vdW-DF2, all of them were too strong. RPBE's error is mostly that of NH₃ and two alkanes, which it binds too weakly or not at all. In rev-vdW-DF2, 7 differences between them of over 0.2 eV (0.61 on average) were 25% off, and 100% had the right sign. So rev-vdW-DF2 missed our pass mark (0.2 eV and 25%, with differences under 50% off and 85% right in sign). Trends between faces are barely tested. No measured case had a halogen, a precursor or a large ligand, or was on Mo or a compound."], "this_network": {"fragments": 81, "steps": {"with a saddle": 111, "with no saddle on their lowest proposed path": 1, "with an estimated top": 2, "dropped, since a fragment of theirs falls apart by itself": 1}, "layers": 14}, "how_steps_are_given": "Each functional's list is the reaction energy and the barrier (electronic, in eV), and log10 of the rate constant per second at 200, 300 and 400 °C. All are for the bare face, and count from reactants that lie apart, so crowding changes them. A rate is the constant times each reactant's coverage, and a landing's is for one site at its dose's pressure. The bonds and the prefactor are rev-vdW-DF2's, and the prefactor goes with the electronic barrier at 300 °C. The lists of fastest steps rank only scissions, chosen transfers and desorption, and not additions or most other reverse steps, which may be faster.", "cycle": {"simulation": "rev-vdW-DF2's at 575 °C", "outcome": "self-limited growth, off the film's composition, with solid C favoured", "its last cycle's balance for each Zr atom, to two figures, without traces but with side reactions, which an endless supply of gas can make huge": "8.9 ZrCpCl3(g) + 1.4 SiCl4(g) + 8.6 H2(g) → 0.054 ZrSi2(s) + 0.94 ZrSi(s) + 7.9 ZrCl4(g) + 0.37 SiCl2(g) + 8.5 C2H4(g) + 14 C2H2(g) + 0.12 CH3(g)", "route": "One closed route along that cycle's net flows, for one unit of ZrSi. Others run beside it, so its net reaction needn't be the balance.", "net": {"reaction": "8 ZrCpCl3(g) + SiCl4(g) + 20/3 H2(g) → ZrSi(s) + 7 ZrCl4(g) + 20/3 C2H4(g) + 40/3 C2H2(g)", "electronic energy, and free energy at 200, 300 and 400 °C with each gas at 1 bar, in eV": {"rev-vdW-DF2": [35.11, 24.4, 22.28, 20.16], "r²SCAN+rVV10": [37.22, 26.51, 24.39, 22.27], "optB88-vdW": [34.24, 23.53, 21.4, 19.29], "RPBE": [29.31, 18.61, 16.48, 14.37]}, "agreement": "The functionals agree on the sign at 300 °C, where they differ by up to 7.91 eV, or 37% of its mean size."}, "doses": [{"dose": "ZrCpCl3", "sum": "8 ZrCpCl3(g) + 2 Si* → 2 ZrSi(s) + 6 ZrCl4(g) + 40/3 CCC* + 20 H2(g)", "steps": [{"step": "ZrCpCl3(g) → ZrCpCl3*", "times": "8", "rev-vdW-DF2": [-1.55, 0.0, 3.7, 3.7, 3.6], "r²SCAN+rVV10": [-1.54, 0.0, 3.7, 3.7, 3.6], "optB88-vdW": [-1.6, 0.0, 3.7, 3.7, 3.6], "RPBE": [0.1, 0.1, -3.5, -3.0, -2.7]}, {"step": "ZrCpCl3* → ZrCpCl2* + Cl*", "times": "8", "rev-vdW-DF2": [-1.04, 0.13, 11.3, 11.6, 11.8], "r²SCAN+rVV10": [-1.14, 0.12, 11.5, 11.7, 11.9], "optB88-vdW": [-0.93, 0.16, 11.0, 11.3, 11.6], "RPBE": [-0.81, 0.16, 11.0, 11.3, 11.5], "bonds_at_the_saddle": "Zr–Cl 2.92 Å", "log10_prefactor": 12.8}, {"step": "ZrCpCl2* → ZrCpCl* + Cl*", "times": "8", "rev-vdW-DF2": [0.08, 0.78, 4.5, 6.0, 7.0], "r²SCAN+rVV10": [0.02, 0.9, 3.3, 4.9, 6.1], "optB88-vdW": [0.16, 0.81, 4.2, 5.7, 6.8], "RPBE": [0.0, 0.8, 4.4, 5.8, 6.9], "bonds_at_the_saddle": "Zr–Cl 3.54 Å", "log10_prefactor": 12.8}, {"step": "ZrCpCl* → ZrCl* + (Cp)*", "times": "8", "note": "Its top is the highest of several saddles.", "rev-vdW-DF2": [1.06, 1.75, -4.3, -1.1, 1.1], "r²SCAN+rVV10": [1.1, 1.87, -5.6, -2.2, 0.2], "optB88-vdW": [1.05, 1.71, -3.9, -0.8, 1.4], "RPBE": [1.04, 1.67, -3.5, -0.4, 1.7], "bonds_at_the_saddle": "Zr–C 2.59 Å", "log10_prefactor": 14.3}, {"step": "(Cp)* → cyclo[CCHCHCHCH]* + H*", "times": "8", "rev-vdW-DF2": [-0.56, 1.07, 3.6, 5.3, 6.5], "r²SCAN+rVV10": [-0.57, 1.17, 2.5, 4.4, 5.7], "optB88-vdW": [-0.52, 1.09, 3.3, 5.1, 6.3], "RPBE": [-0.41, 0.96, 4.7, 6.2, 7.3], "bonds_at_the_saddle": "C–H 1.67 Å", "log10_prefactor": 14.7}, {"step": "cyclo[CCHCHCHCH]* → cyclo[CCCHCHCH]* + H*", "times": "8/3", "rev-vdW-DF2": [-0.29, 0.83, 6.5, 7.7, 8.6], "r²SCAN+rVV10": [-0.38, 0.84, 6.4, 7.7, 8.5], "optB88-vdW": [-0.27, 0.92, 5.5, 6.9, 7.9], "RPBE": [-0.27, 0.87, 6.1, 7.4, 8.3], "bonds_at_the_saddle": "C–H 1.52 Å", "log10_prefactor": 15.0}, {"step": "cyclo[CCHCHCHCH]* → CHCHCHCHC*", "times": "16/3", "rev-vdW-DF2": [0.36, 0.97, 4.4, 6.0, 7.2], "r²SCAN+rVV10": [0.25, 1.01, 4.0, 5.7, 6.9], "optB88-vdW": [0.32, 0.98, 4.3, 6.0, 7.1], "RPBE": [0.28, 1.07, 3.3, 5.1, 6.5], "bonds_at_the_saddle": "C–C 2.09 Å", "log10_prefactor": 14.6}, {"step": "cyclo[CCCHCHCH]* → CCHCHCHC*", "times": "8/3", "rev-vdW-DF2": [0.86, 1.14, 1.3, 3.4, 4.8], "r²SCAN+rVV10": [0.83, 1.23, 0.3, 2.5, 4.1], "optB88-vdW": [0.78, 1.07, 2.0, 3.9, 5.3], "RPBE": [0.76, 1.13, 1.4, 3.4, 4.9], "bonds_at_the_saddle": "C–C 2.31 Å", "log10_prefactor": 13.4}, {"step": "CHCHCHCHC* → CHCHC* + C2H2*", "times": "16/3", "rev-vdW-DF2": [-0.56, 0.67, 5.6, 6.8, 7.6], "r²SCAN+rVV10": [-0.6, 0.74, 4.9, 6.1, 7.0], "optB88-vdW": [-0.51, 0.76, 4.7, 6.0, 6.9], "RPBE": [-0.32, 1.0, 2.1, 3.9, 5.1], "bonds_at_the_saddle": "C–C 1.97 Å", "log10_prefactor": 12.7}, {"step": "CCHCHCHC* → CHCHCHC* + C*", "times": "8/3", "rev-vdW-DF2": [-0.61, 0.88, 3.6, 5.2, 6.3], "r²SCAN+rVV10": [-0.61, 0.93, 3.0, 4.6, 5.8], "optB88-vdW": [-0.53, 0.89, 3.5, 5.1, 6.2], "RPBE": [-0.19, 0.98, 2.5, 4.2, 5.5], "bonds_at_the_saddle": "C–C 2.18 Å", "log10_prefactor": 12.9}, {"step": "CHCHCHC* → CHCHC* + CH*", "times": "8/3", "rev-vdW-DF2": [-0.64, 1.27, 0.2, 2.5, 4.1], "r²SCAN+rVV10": [-0.81, 1.3, -0.1, 2.3, 3.9], "optB88-vdW": [-0.67, 1.23, 0.6, 2.8, 4.4], "RPBE": [-0.7, 1.26, 0.4, 2.6, 4.2], "bonds_at_the_saddle": "C–C 2.25 Å", "log10_prefactor": 13.6}, {"step": "CHCHC* → CHCC* + H*", "times": "8", "rev-vdW-DF2": [0.22, 1.46, -0.6, 1.8, 3.6], "r²SCAN+rVV10": [0.15, 1.52, -1.3, 1.2, 3.1], "optB88-vdW": [0.23, 1.52, -1.3, 1.3, 3.1], "RPBE": [0.3, 1.57, -1.9, 0.8, 2.7], "bonds_at_the_saddle": "C–H 1.38 Å", "log10_prefactor": 14.6}, {"step": "CHCC* → CCC* + H*", "times": "8", "rev-vdW-DF2": [0.41, 1.41, -0.7, 1.7, 3.4], "r²SCAN+rVV10": [0.39, 1.49, -1.5, 1.1, 2.9], "optB88-vdW": [0.4, 1.45, -1.1, 1.4, 3.2], "RPBE": [0.48, 1.47, -1.3, 1.2, 3.0], "bonds_at_the_saddle": "C–H 1.51 Å", "log10_prefactor": 14.1}, {"step": "C2H2* → CHC* + H*", "times": "16/3", "rev-vdW-DF2": [0.2, 0.86, 5.6, 6.9, 7.9], "r²SCAN+rVV10": [0.22, 1.01, 4.0, 5.6, 6.8], "optB88-vdW": [0.19, 0.92, 4.9, 6.4, 7.4], "RPBE": [0.35, 0.99, 4.2, 5.8, 6.9], "bonds_at_the_saddle": "C–H 1.53 Å", "log10_prefactor": 14.5}, {"step": "ZrCl* → Zr* + Cl*", "times": "2", "rev-vdW-DF2": [0.65, 1.32, -1.9, 0.5, 2.3], "r²SCAN+rVV10": [0.66, 1.5, -3.7, -1.0, 1.0], "optB88-vdW": [0.72, 1.37, -2.4, 0.1, 1.9], "RPBE": [0.89, 1.64, -5.3, -2.2, -0.1], "bonds_at_the_saddle": "Zr–Cl 3.28 Å", "log10_prefactor": 12.2}, {"step": "ZrCl* + Cl* → ZrCl2*", "times": "6", "rev-vdW-DF2": [-0.06, 0.8, 4.3, 5.8, 6.8], "r²SCAN+rVV10": [-0.02, 0.86, 3.7, 5.2, 6.4], "optB88-vdW": [-0.09, 0.76, 4.8, 6.1, 7.2], "RPBE": [-0.01, 0.59, 6.5, 7.6, 8.4], "bonds_at_the_saddle": "Zr–Cl 3.57 Å", "log10_prefactor": 12.8}, {"step": "ZrCl2* + Cl* → ZrCl3*", "times": "6", "rev-vdW-DF2": [0.0, 0.9, 3.4, 5.0, 6.2], "r²SCAN+rVV10": [0.05, 1.07, 1.5, 3.5, 4.9], "optB88-vdW": [-0.07, 0.87, 3.6, 5.2, 6.4], "RPBE": [0.04, 0.98, 2.5, 4.3, 5.6], "bonds_at_the_saddle": "Zr–Cl 3.36 Å", "log10_prefactor": 12.9}, {"step": "ZrCl3* + Cl* → ZrCl4*", "times": "6", "rev-vdW-DF2": [0.67, 0.88, 3.5, 5.2, 6.3], "r²SCAN+rVV10": [0.8, 0.85, 3.9, 5.5, 6.6], "optB88-vdW": [0.62, 0.77, 4.7, 6.1, 7.1], "RPBE": [0.74, 0.74, 4.6, 6.1, 7.1], "bonds_at_the_saddle": "Zr–Cl 3.19 Å", "log10_prefactor": 12.9}, {"step": "ZrCl4* → ZrCl4(g)", "times": "6", "rev-vdW-DF2": [1.64, 1.64, 0.9, 3.8, 5.8], "r²SCAN+rVV10": [1.64, 1.64, 1.0, 3.8, 5.8], "optB88-vdW": [1.61, 1.61, 1.2, 4.0, 6.0], "RPBE": [-0.02, 0.0, 13.0, 13.1, 13.1], "log10_prefactor": 18.2}, {"step": "CHC* → C2* + H*", "times": "16/3", "rev-vdW-DF2": [-0.05, 1.24, 1.3, 3.4, 4.9], "r²SCAN+rVV10": [-0.19, 1.27, 1.0, 3.1, 4.7], "optB88-vdW": [-0.07, 1.27, 1.1, 3.2, 4.7], "RPBE": [0.05, 1.32, 0.4, 2.7, 4.3], "bonds_at_the_saddle": "C–H 1.63 Å", "log10_prefactor": 14.3}, {"step": "CH* → C* + H*", "times": "8/3", "rev-vdW-DF2": [0.1, 1.62, -3.0, -0.1, 1.9], "r²SCAN+rVV10": [0.07, 1.73, -4.1, -1.1, 1.0], "optB88-vdW": [0.06, 1.6, -2.8, 0.0, 2.0], "RPBE": [0.19, 1.65, -3.4, -0.5, 1.6], "bonds_at_the_saddle": "C–H 1.68 Å", "log10_prefactor": 14.1}, {"step": "C2* + C* → CCC*", "times": "16/3", "rev-vdW-DF2": [0.04, 1.43, -2.0, 0.6, 2.4], "r²SCAN+rVV10": [0.2, 1.71, -5.0, -1.9, 0.3], "optB88-vdW": [0.09, 1.43, -2.1, 0.5, 2.4], "RPBE": [-0.04, 1.44, -2.2, 0.5, 2.3], "bonds_at_the_saddle": "C–C 1.91 Å", "log10_prefactor": 13.1}, {"step": "2 H* → H2*", "times": "20", "rev-vdW-DF2": [0.97, 1.3, 0.1, 2.5, 4.1], "r²SCAN+rVV10": [1.15, 1.46, -1.6, 1.0, 2.9], "optB88-vdW": [0.96, 1.33, -0.2, 2.1, 3.8], "RPBE": [0.93, 1.29, 0.2, 2.5, 4.1], "bonds_at_the_saddle": "H–H 1.20 Å", "log10_prefactor": 13.8}, {"step": "H2* → H2(g)", "times": "20", "rev-vdW-DF2": [0.14, 0.14, 13.0, 13.1, 13.1], "r²SCAN+rVV10": [0.17, 0.17, 13.0, 13.1, 13.1], "optB88-vdW": [0.11, 0.11, 13.0, 13.1, 13.1], "RPBE": [-0.06, 0.0, 13.0, 13.1, 13.1], "log10_prefactor": 14.3}, {"step": "Zr* → Zr(s)", "times": "2", "reaction_energy_eV": {"rev-vdW-DF2": 0.42, "r²SCAN+rVV10": 0.54, "optB88-vdW": 0.37, "RPBE": 0.44}}, {"step": "1/2 Zr(s) + Si* → 1/2 ZrSi2(s)", "times": "4", "reaction_energy_eV": {"rev-vdW-DF2": -0.78, "r²SCAN+rVV10": -0.8, "optB88-vdW": -0.73, "RPBE": -0.72}}, {"step": "ZrSi2(s) → ZrSi(s) + Si*", "times": "2", "reaction_energy_eV": {"rev-vdW-DF2": -0.1, "r²SCAN+rVV10": -0.19, "optB88-vdW": -0.13, "RPBE": -0.17}}]}, {"dose": "SiCl4", "sum": "ZrSi(s) + SiCl4(g) → ZrCl4(g) + 2 Si*", "steps": [{"step": "SiCl4(g) → SiCl4*", "rev-vdW-DF2": [-0.36, 0.0, 4.8, 4.8, 4.7], "r²SCAN+rVV10": [-0.38, 0.0, 4.8, 4.8, 4.7], "optB88-vdW": [-0.47, 0.0, 4.8, 4.8, 4.7], "RPBE": [0.21, 0.21, -0.8, -0.1, 0.4]}, {"step": "SiCl4* → SiCl3* + Cl*", "note": "Its top is the highest of several saddles.", "rev-vdW-DF2": [-1.69, 0.3, 9.2, 9.7, 10.1], "r²SCAN+rVV10": [-1.77, 0.36, 8.5, 9.2, 9.6], "optB88-vdW": [-1.61, 0.33, 8.9, 9.5, 9.9], "RPBE": [-1.07, 0.73, 4.6, 5.9, 6.9], "bonds_at_the_saddle": "Si–Cl 2.12 Å", "log10_prefactor": 12.3}, {"step": "SiCl3* → SiCl2* + Cl*", "rev-vdW-DF2": [-0.67, 0.3, 9.2, 9.7, 10.1], "r²SCAN+rVV10": [-0.72, 0.5, 7.1, 8.0, 8.6], "optB88-vdW": [-0.58, 0.37, 8.4, 9.1, 9.6], "RPBE": [-0.63, 0.5, 7.1, 8.0, 8.6], "bonds_at_the_saddle": "Cl–Si 2.75 Å", "log10_prefactor": 12.4}, {"step": "SiCl2* → SiCl* + Cl*", "rev-vdW-DF2": [-0.87, 0.21, 10.0, 10.4, 10.7], "r²SCAN+rVV10": [-0.89, 0.34, 8.7, 9.3, 9.8], "optB88-vdW": [-0.77, 0.26, 9.5, 10.0, 10.3], "RPBE": [-0.78, 0.3, 9.1, 9.6, 10.0], "bonds_at_the_saddle": "Si–Cl 2.30 Å", "log10_prefactor": 12.3}, {"step": "SiCl* → Cl* + Si*", "rev-vdW-DF2": [-0.39, 0.64, 5.8, 7.0, 7.8], "r²SCAN+rVV10": [-0.43, 0.83, 3.8, 5.3, 6.4], "optB88-vdW": [-0.43, 0.59, 6.3, 7.4, 8.2], "RPBE": [-0.15, 0.93, 2.7, 4.4, 5.6], "bonds_at_the_saddle": "Si–Cl 2.58 Å", "log10_prefactor": 12.6}, {"step": "ZrCl4* → ZrCl4(g)", "values": "as above"}, {"step": "ZrCl3* + Cl* → ZrCl4*", "values": "as above"}, {"step": "ZrCl2* + Cl* → ZrCl3*", "values": "as above"}, {"step": "1/2 ZrSi2(s) → 1/2 Zr(s) + Si*", "times": "2", "reaction_energy_eV": {"rev-vdW-DF2": 0.78, "r²SCAN+rVV10": 0.8, "optB88-vdW": 0.73, "RPBE": 0.72}}, {"step": "Zr(s) → Zr*", "reaction_energy_eV": {"rev-vdW-DF2": -0.42, "r²SCAN+rVV10": -0.54, "optB88-vdW": -0.37, "RPBE": -0.44}}, {"step": "Zr* + Cl* → ZrCl*", "rev-vdW-DF2": [-0.65, 5.7, 6.9, 7.8], "r²SCAN+rVV10": [-0.66, 0.84, 4.0, 5.5, 6.6], "optB88-vdW": [-0.72, 0.65, 5.9, 7.2, 8.0], "RPBE": [-0.89, 0.75, 4.9, 6.3, 7.3], "bonds_at_the_saddle": "Zr–Cl 3.28 Å", "log10_prefactor": 12.9}, {"step": "ZrCl* + Cl* → ZrCl2*", "values": "as above"}, {"step": "ZrSi(s) + Si* → ZrSi2(s)", "reaction_energy_eV": {"rev-vdW-DF2": 0.1, "r²SCAN+rVV10": 0.19, "optB88-vdW": 0.13, "RPBE": 0.17}}]}, {"dose": "H2", "sum": "40/3 CCC* + 80/3 H2(g) → 20/3 C2H4(g) + 40/3 C2H2(g)", "steps": [{"step": "CCC* → C2* + C*", "times": "40/3", "rev-vdW-DF2": [-0.04, 1.38, -1.0, 1.5, 3.3], "r²SCAN+rVV10": [-0.2, 1.51, -2.3, 0.4, 2.3], "optB88-vdW": [-0.09, 1.35, -0.6, 1.8, 3.5], "RPBE": [0.04, 1.48, -2.0, 0.7, 2.6], "bonds_at_the_saddle": "C–C 1.91 Å", "log10_prefactor": 13.7}, {"step": "H2(g) → H2*", "times": "80/3", "rev-vdW-DF2": [-0.14, 0.0, 4.8, 4.7, 4.7], "r²SCAN+rVV10": [-0.17, 0.0, 5.1, 5.0, 4.9], "optB88-vdW": [-0.11, 0.0, 4.4, 4.4, 4.5], "RPBE": [0.06, 0.06, 2.6, 2.9, 3.2]}, {"step": "H2* → 2 H*", "times": "80/3", "rev-vdW-DF2": [-0.97, 0.32, 10.5, 10.9, 11.2], "r²SCAN+rVV10": [-1.15, 0.31, 10.7, 11.1, 11.3], "optB88-vdW": [-0.96, 0.37, 10.1, 10.5, 10.9], "RPBE": [-0.93, 0.36, 10.1, 10.6, 10.9], "bonds_at_the_saddle": "H–H 1.20 Å", "log10_prefactor": 13.8}, {"step": "C2* + H* → CHC*", "times": "40/3", "rev-vdW-DF2": [0.05, 1.29, -0.3, 2.0, 3.6], "r²SCAN+rVV10": [0.19, 1.46, -2.1, 0.6, 2.4], "optB88-vdW": [0.07, 1.34, -0.8, 1.6, 3.3], "RPBE": [-0.05, 1.27, -0.1, 2.2, 3.8], "bonds_at_the_saddle": "C–H 1.63 Å", "log10_prefactor": 13.4}, {"step": "CHC* + H* → C2H2*", "times": "40/3", "rev-vdW-DF2": [-0.2, 0.66, 6.2, 7.4, 8.2], "r²SCAN+rVV10": [-0.22, 0.8, 4.8, 6.2, 7.2], "optB88-vdW": [-0.19, 0.73, 5.4, 6.7, 7.7], "RPBE": [-0.35, 0.64, 6.4, 7.5, 8.3], "bonds_at_the_saddle": "C–H 1.53 Å", "log10_prefactor": 13.2}, {"step": "C2H2* → C2H2(g)", "times": "40/3", "rev-vdW-DF2": [2.54, 2.54, -9.1, -4.5, -1.3], "r²SCAN+rVV10": [2.76, 2.76, -11.5, -6.5, -3.0], "optB88-vdW": [2.46, 2.46, -8.3, -3.9, -0.8], "RPBE": [1.9, 1.9, -2.3, 1.1, 3.5], "log10_prefactor": 17.8}, {"step": "C* + H* → CH*", "times": "40/3", "rev-vdW-DF2": [-0.1, 1.52, -2.8, 0.0, 2.0], "r²SCAN+rVV10": [-0.07, 1.66, -4.2, -1.2, 1.0], "optB88-vdW": [-0.06, 1.54, -3.0, -0.1, 1.8], "RPBE": [-0.19, 1.47, -2.2, 0.5, 2.4], "bonds_at_the_saddle": "C–H 1.68 Å", "log10_prefactor": 13.4}, {"step": "CH* + H* → CH2*", "times": "40/3", "rev-vdW-DF2": [0.38, 1.14, 1.2, 3.3, 4.8], "r²SCAN+rVV10": [0.44, 1.33, -0.8, 1.6, 3.4], "optB88-vdW": [0.32, 1.15, 1.1, 3.2, 4.7], "RPBE": [0.29, 1.17, 0.9, 3.0, 4.5], "bonds_at_the_saddle": "C–H 1.63 Å", "log10_prefactor": 13.3}, {"step": "2 CH2* → C2H4*", "times": "20/3", "rev-vdW-DF2": [0.09, 0.79, 3.7, 5.2, 6.3], "r²SCAN+rVV10": [0.14, 0.91, 2.4, 4.1, 5.3], "optB88-vdW": [0.16, 0.86, 2.9, 4.5, 5.7], "RPBE": [0.08, 0.9, 2.5, 4.2, 5.4], "bonds_at_the_saddle": "C–C 2.06 Å", "log10_prefactor": 12.1}, {"step": "C2H4* → C2H4(g)", "times": "20/3", "rev-vdW-DF2": [1.25, 1.25, 4.0, 6.3, 7.8], "r²SCAN+rVV10": [1.45, 1.45, 1.9, 4.5, 6.3], "optB88-vdW": [1.18, 1.18, 4.9, 7.0, 8.4], "RPBE": [0.53, 0.53, 11.8, 12.7, 13.1], "log10_prefactor": 17.3}]}]}, "competing_reactions": {"fastest_steps_of_each_reactant_and_ligand": {"ZrCpCl3*": [{"step": "ZrCpCl3* → ZrCpCl2* + Cl*", "values": "as above"}, {"step": "ZrCpCl3* + Si* → ZrCpCl2* + SiCl*", "rev-vdW-DF2": [-0.65, 0.54, 6.5, 7.5, 8.2], "r²SCAN+rVV10": [-0.71, 0.6, 5.9, 7.0, 7.8], "optB88-vdW": [-0.5, 0.64, 5.4, 6.6, 7.5], "RPBE": [-0.66, 0.5, 7.0, 7.9, 8.6], "bonds_at_the_saddle": "Zr–Cl 2.64 Å, Cl–Si 2.46 Å", "log10_prefactor": 12.3}, {"step": "ZrCpCl3* + SiCl3* → ZrCpCl2* + SiCl4*", "note": "Its top isn't a converged saddle, but is held where a learned potential's was. In DFT further bonds parted beyond its top.", "rev-vdW-DF2": [0.65, 5.4, 6.7, 7.5], "r²SCAN+rVV10": [0.63, 0.77, 4.4, 5.8, 6.8], "optB88-vdW": [0.73, 4.9, 6.2, 7.2], "RPBE": [0.25, 1.04, 1.5, 3.5, 4.8], "log10_prefactor": 12.6}, {"step": "ZrCpCl3* → ZrCpCl3(g)", "rev-vdW-DF2": [1.55, 1.55, 2.5, 5.2, 7.1], "r²SCAN+rVV10": [1.54, 1.54, 2.6, 5.3, 7.1], "optB88-vdW": [1.6, 1.6, 2.1, 4.8, 6.7], "RPBE": [-0.1, 0.0, 13.0, 13.1, 13.1], "log10_prefactor": 18.9}], "SiCl4*": [{"step": "SiCl4* → SiCl4(g)", "rev-vdW-DF2": [0.36, 0.36, 12.4, 12.9, 13.1], "r²SCAN+rVV10": [0.38, 0.38, 12.3, 12.8, 13.1], "optB88-vdW": [0.47, 0.47, 11.2, 11.9, 12.4], "RPBE": [-0.21, 0.0, 13.0, 13.1, 13.1], "log10_prefactor": 16.1}, {"step": "SiCl4* → SiCl3* + Cl*", "values": "as above"}], "H2*": [{"step": "H2* → H2(g)", "values": "as above"}, {"step": "H2* → 2 H*", "values": "as above"}, {"step": "H2* + Cl* → HCl* + H*", "rev-vdW-DF2": [1.03, 1.34, -0.4, 2.0, 3.7], "r²SCAN+rVV10": [1.04, 1.4, -1.1, 1.4, 3.2], "optB88-vdW": [1.02, 1.33, -0.3, 2.1, 3.8], "RPBE": [0.92, 1.27, 0.3, 2.6, 4.2], "bonds_at_the_saddle": "H–H 0.87 Å, H–Cl 1.77 Å", "log10_prefactor": 13.8}], "(Cp)*": [{"step": "(Cp)* → cyclo[CCHCHCHCH]* + H*", "values": "as above"}]}, "the_precursor_alone": {"about": "One dose and purge of the precursor on the clean face at 400 °C, in rev-vdW-DF2's simulation.", "gases_given_off_less_taken_up_per_nm2": {"H2(g)": 4.6, "ZrCpCl3(g)": -2.6, "ZrCl4(g)": 1.9}, "left_on_each_nm2": {"Si*": 5.1, "CCC*": 2.2, "Zr(cyclo[CCHCHCHCH])*": 0.65, "C2*": 0.55, "CHCC*": 0.34, "Zr(Cp)*": 0.13}, "one_of_its_routes": "ZrCpCl3(g) → 3/4 ZrCl4(g) + 1/4 Zr(cyclo[CCHCHCHCH])* + 3/4 CCC* + 2 H2(g) + 3/4 C2*", "steps": [{"step": "ZrCpCl3(g) → ZrCpCl3*", "values": "as above"}, {"step": "ZrCpCl3* → ZrCpCl2* + Cl*", "values": "as above"}, {"step": "ZrCpCl2* → ZrCpCl* + Cl*", "values": "as above"}, {"step": "ZrCpCl* → Zr(Cp)* + Cl*", "times": "1/4", "rev-vdW-DF2": [-0.16, 5.6, 6.9, 7.8], "r²SCAN+rVV10": [-0.2, 0.7, 5.5, 6.8, 7.7], "optB88-vdW": [-0.13, 0.67, 5.8, 7.0, 7.9], "RPBE": [-0.24, 0.46, 8.0, 8.9, 9.5], "bonds_at_the_saddle": "Zr–Cl 3.35 Å", "log10_prefactor": 12.9}, {"step": "ZrCpCl* → ZrCl* + (Cp)*", "times": "3/4", "values": "as above"}, {"step": "Zr(Cp)* → Zr(cyclo[CCHCHCHCH])* + H*", "times": "1/4", "rev-vdW-DF2": [0.34, 1.77, -5.3, -2.3, -0.1], "r²SCAN+rVV10": [0.32, 1.88, -6.6, -3.3, -1.0], "optB88-vdW": [0.43, 1.83, -6.0, -2.9, -0.6], "RPBE": [0.74, 2.05, -8.4, -4.8, -2.3], "bonds_at_the_saddle": "C–H 2.03 Å", "log10_prefactor": 13.2}, {"step": "(Cp)* → cyclo[CCHCHCHCH]* + H*", "times": "3/4", "values": "as above"}, {"step": "cyclo[CCHCHCHCH]* → CHCHCHCHC*", "times": "3/4", "values": "as above"}, {"step": "CHCHCHCHC* → CHCHC* + C2H2*", "times": "3/4", "values": "as above"}, {"step": "CHCHC* → CHCC* + H*", "times": "3/4", "values": "as above"}, {"step": "CHCC* → CCC* + H*", "times": "3/4", "values": "as above"}, {"step": "C2H2* → CHC* + H*", "times": "3/4", "values": "as above"}, {"step": "ZrCl* + Cl* → ZrCl2*", "times": "3/4", "values": "as above"}, {"step": "ZrCl2* + Cl* → ZrCl3*", "times": "3/4", "values": "as above"}, {"step": "ZrCl3* + Cl* → ZrCl4*", "times": "3/4", "values": "as above"}, {"step": "ZrCl4* → ZrCl4(g)", "times": "3/4", "values": "as above"}, {"step": "CHC* → C2* + H*", "times": "3/4", "values": "as above"}, {"step": "2 H* → H2*", "times": "2", "values": "as above"}, {"step": "H2* → H2(g)", "times": "2", "values": "as above"}]}, "by_thermodynamics": {"about": "Each reactant's most favourable overall reaction by itself or with the film, whatever its rate, among the calculated solids and this network's gases, by rev-vdW-DF2's free energy at 300 °C.", "ZrCpCl3": {"reaction": "21/4 ZrSi2(s) + ZrCpCl3(g) → 11/2 ZrSi(s) + 5 SiC(s) + 3/4 ZrCl4(g) + 5/2 H2(g)", "electronic energy, and free energy at 200, 300 and 400 °C with each gas at 1 bar, in eV": {"rev-vdW-DF2": [-2.06, -3.41, -3.58, -3.75], "r²SCAN+rVV10": [-2.78, -4.14, -4.31, -4.47], "optB88-vdW": [-2.51, -3.87, -4.03, -4.2], "RPBE": [-0.85, -2.2, -2.37, -2.54]}, "agreement": "The functionals agree on the sign at 300 °C, where they differ by up to 1.94 eV, or 54% of its mean size."}, "SiCl4": {"reaction": "ZrSi2(s) + SiCl4(g) → 3 Si(s) + ZrCl4(g)", "electronic energy, and free energy at 200, 300 and 400 °C with each gas at 1 bar, in eV": {"rev-vdW-DF2": [-0.61, -0.74, -0.77, -0.8], "r²SCAN+rVV10": [-0.61, -0.74, -0.77, -0.8], "optB88-vdW": [-0.98, -1.11, -1.14, -1.17], "RPBE": [-0.86, -0.99, -1.02, -1.05]}, "agreement": "The functionals agree on the sign at 300 °C, where they differ by up to 0.37 eV, or 40% of its mean size."}, "H2": "none"}, "decomposition_in_the_gas": {"method": "Single points in Gaussian bases in our DFT code, on PBE0-D3(BJ) structures, for the single steps that a search with the learned potential OrbMol-v2 found likeliest. Saddles have transition-state theory's rates, and bonds that break without one a ceiling, from rejoining at every collision. The rates are for 10 Pa of the vapour in 100 Pa of N2, and are forward ones alone, so less is lost where the products rejoin. Surfaces, chains and routes of several steps aren't counted, and can be far faster. Against 5 measured rates of silanes' and aluminium alkyls' eliminations at high pressure, the rates were off by a mean factor of 18.1 in ωB97M-V, 19.8 in PBE0-D3(BJ) and 86.0 in r²SCAN-D4. As free-energy barriers, in ωB97M-V, 8 differences between them of over 0.2 eV (0.68 on average) were 29% off, and 100% had the right sign. So ωB97M-V missed our pass mark (tenfold, with differences under 50% off and 85% right in sign). No transition metal's rate was checked, nor the slowing at low pressure. These rates aren't in the simulation.", "ZrCpCl3": {"fastest_at_400_°C": "ZrCpCl3 → ZrCl3 + Cp", "log10 of a ceiling on the calculated channels' forward rate per second at 200, 300 and 400 °C": {"ωB97M-V": [-26.3, -18.4, -12.9], "PBE0-D3(BJ)": [-25.7, -17.9, -12.4], "r²SCAN-D4": [-24.3, -16.7, -11.4], "ωB97M(2)": [-27.6, -19.5, -13.8], "CCSD(T)": [-27.1, -19.1, -13.4]}}, "SiCl4": {"fastest_at_400_°C": "SiCl4 → SiCl3 + Cl", "log10 of a ceiling on the calculated channels' forward rate per second at 200, 300 and 400 °C": {"ωB97M-V": [-33.7, -25.2, -19.3], "PBE0-D3(BJ)": [-31.8, -23.6, -18.0], "r²SCAN-D4": [-31.6, -23.5, -17.9], "ωB97M(2)": [-33.3, -24.9, -19.1], "CCSD(T)": [-32.7, -24.4, -18.6]}}, "H2": {"fastest_at_400_°C": "H2 → 2 H", "log10 of a ceiling on the calculated channels' forward rate per second at 200, 300 and 400 °C": {"ωB97M-V": [-39.8, -31.6, -25.8], "PBE0-D3(BJ)": [-38.0, -30.1, -24.5], "r²SCAN-D4": [-39.4, -31.3, -25.6], "ωB97M(2)": [-39.8, -31.6, -25.8], "CCSD(T)": [-40.2, -31.9, -26.1]}}}}, "simulated_growth": {"about": "Simulated every 25 °C. Growth is the metal's atoms a nm² in the last cycle, and counts from 0.15. It's unlimited, as in chemical vapour deposition, if it's over 30 or if a dose of the precursor by itself still deposits over a quarter as much after 200 to 1,900 s of it, on the shared steps, which lack any traps or routes that this cycle's add. That deposit may then still be changing, by tenfold or more. What one reactant deposits otherwise is named at about that share, and etching is a net loss of the metal. Such rates assume an endless supply of gas. Self-limited growth needn't be saturated, since the cycle may clear the residues that stop a reactant by itself. A window is where growth is self-limited, the metal's share of the deposit is within 9 at.% of the film's, the precursor doesn't go on depositing with its residues, and no foreign solid is named. One is named only if it's favoured at the end of every dose (in unlimited growth, of the precursor's), among the elements and the incomplete set of compounds, nearly all binary, that were calculated. The face also has to hold over one atom a nm² of each of its foreign elements, even if only in whole ligands, so a solid may be favoured within a window too. Of several, the one that gains most for each of its atoms is named, though another may be more stable. All four functionals put every checked deposition from a halide, a carbonyl or RuO4 too far uphill, by about half of its enthalpy's mean size, so a lack of growth, or etching, may be false even where they agree.", "doubt": "The precursor's carbon has no sink in the model's main runs, so any that stays shuts the face, and limits the growth by assumption. A lack of deposition by the precursor alone, or a window's upper end, is therefore no sign that it's stable. In the other limit, if its carbon can also become graphite with no barrier, which may be too easy, the precursor alone first goes on depositing at 450 °C in rev-vdW-DF2. Only bare C atoms and chains become graphite, so any other fragments can jam the face, and delay that by over 100 K. ", "rev-vdW-DF2": {"outcomes": {"50 to 200 °C": "no growth of ZrSi2, with solid ZrCl3 favoured", "225 to 350 °C": "no growth of ZrSi2", "375 °C": "no growth of ZrSi2, with solid SiC favoured", "400 to 550 °C": "no growth of ZrSi2, with solid C favoured", "575 to 625 °C": "self-limited growth, off the film's composition, with solid C favoured", "650 °C": "no growth of ZrSi2, with solid ZrC favoured"}, "°C": [100, 150, 200, 250, 300, 350, 400], "Zr in a cycle": [0, 0, 0, 0, 0, 0, 0.099], "Si in a cycle": [0, 0, 0, 0, 0, 0, 0.2], "Zr from the precursor alone, with no sink for its carbon": [0, 0, 0, 0, 0, 0, 0], "Zr from the precursor alone, if its residues can form solids, and its carbon graphite, with no barrier": [0, 0, 0, 0, 0.011, 0.0082, 0.016], "C left in broken ligands by its first dose": [0, 0, 0, 0.0075, 0.15, 1.7, 12], "at_400_°C_where_the_cycles_give_no_growth": {"left_on_each_nm2": {"Si*": 6.6, "CCC*": 1.5, "C*": 1.1, "C2*": 0.11}, "most_limiting_step": "2 CH2* → C2H4*, in the dose and purge of H2. Its barrier on the bare face is 0.79 eV. Made ten times faster both ways, it raises the growth a few cycles later from 0.099 to 0.15, the most of 27 tried that pile up no residue. Over the last 20 of 200 more cycles the mean growth is 0.15 with that haste, and 0.099 without."}}, "r²SCAN+rVV10": {"outcomes": {"50 to 375 °C": "no growth of ZrSi2", "400 to 425 °C": "no growth of ZrSi2, with solid SiC favoured", "450 to 650 °C": "self-limited growth, off the film's composition, with solid SiC favoured"}, "°C": [100, 150, 200, 250, 300, 350, 400], "Zr in a cycle": [0, 0, 0, 0, 0, 0, 0.015], "Si in a cycle": [0, 0, 0, 0, 0, 0.016, 0.01], "Zr from the precursor alone, with no sink for its carbon": [0, 0, 0, 0, 0, 0, 0], "Zr from the precursor alone, if its residues can form solids, and its carbon graphite, with no barrier": [0, 0, 0, 0, 0, 0.01, 0.0061], "still_changing_in_the_last_cycle": "375 to 400 °C", "C left in broken ligands by its first dose": [0, 0, 0, 0, 0.022, 0.24, 3.7], "at_400_°C_where_the_cycles_give_no_growth": {"left_on_each_nm2": {"Si*": 6.6, "CCC*": 3.1, "CHCC*": 1.4, "Zr(Cp)*": 0.19}, "most_limiting_step": "None was confirmed. Making ZrCl* → Zr* + Cl* ten times faster both ways raises the growth a few cycles later from 0.013 to 0.019, the most of 20 tried that pile up no residue, but that gain fades. Over the last 20 of 200 more cycles the mean growth is 0.022 with that haste, and 0.024 without. No other step was followed so long."}}, "optB88-vdW": {"outcomes": {"50 to 250 °C": "no growth of ZrSi2, with solid ZrCl3 favoured", "275 to 325 °C": "no growth of ZrSi2", "350 to 400 °C": "no growth of ZrSi2, with solid SiC favoured", "425 to 600 °C": "no growth of ZrSi2, with solid C favoured", "625 °C": "no growth of ZrSi2, with solid ZrC favoured", "650 °C": "etching, with solid ZrC favoured"}, "°C": [100, 150, 200, 250, 300, 350, 400], "Zr in a cycle": [0, 0, 0, 0, 0, 0, 0.043], "Si in a cycle": [0, 0, 0, 0, 0, 0.0055, 0.086], "Zr from the precursor alone, with no sink for its carbon": [0, 0, 0, 0, 0, 0, 0], "Zr from the precursor alone, if its residues can form solids, and its carbon graphite, with no barrier": [0, 0, 0, 0, 0.011, 0.0085, 0.057], "still_changing_in_the_last_cycle": "350 °C", "C left in broken ligands by its first dose": [0, 0, 0, 0.0082, 0.12, 1.2, 11], "at_400_°C_where_the_cycles_give_no_growth": {"left_on_each_nm2": {"Si*": 6.6, "CCC*": 3.4, "C*": 0.62, "CHCC*": 0.36}, "most_limiting_step": "2 CH2* → C2H4*, in the dose and purge of H2. Its barrier on the bare face is 0.86 eV. Made ten times faster both ways, it raises the growth a few cycles later from 0.043 to 0.16, the most of 27 tried that pile up no residue. Over the last 20 of 200 more cycles the mean growth is 0.16 with that haste, and 0.043 without."}}, "RPBE": {"outcomes": {"50 to 650 °C": "no growth of ZrSi2"}, "°C": [100, 150, 200, 250, 300, 350, 400], "Zr in a cycle": [0, 0, 0, 0, 0, 0, 0], "Si in a cycle": [0, 0, 0, 0, 0, 0, 0], "Zr from the precursor alone, with no sink for its carbon": [0, 0, 0, 0, 0, 0, 0], "Zr from the precursor alone, if its residues can form solids, and its carbon graphite, with no barrier": [0, 0, 0, 0, 0, 0, 0], "C left in broken ligands by its first dose": [0, 0, 0, 0, 0, 0, 0], "at_400_°C_where_the_cycles_give_no_growth": {"left_on_each_nm2": {"Si*": 6.6, "C*": 0.34, "Zr(Cp)*": 0.06}, "most_limiting_step": "The face is still slowly filling with C, of which the doses remove less than they bring."}}, "rev-vdW-DF2, if every adsorbate crowds every other": {"50 to 350 °C": "no growth of ZrSi2", "375 to 475 °C": "no growth of ZrSi2, with solid C favoured", "500 to 550 °C": "no growth of ZrSi2, with solid ZrC favoured", "575 to 650 °C": "self-limited growth, off the film's composition, with solid ZrC favoured"}, "rev-vdW-DF2, if a metal atom can join or leave the film with one halogen, as at a kink": {"50 to 175 °C": "no growth of ZrSi2, with solid ZrCl3 favoured", "200 to 325 °C": "no growth of ZrSi2", "350 to 400 °C": "no growth of ZrSi2, with solid SiC favoured", "425 to 550 °C": "no growth of ZrSi2, with solid C favoured", "575 to 625 °C": "self-limited growth, off the film's composition, with solid C favoured", "650 °C": "no growth of ZrSi2, with solid ZrC favoured"}}, "one_simulated_cycle": {"about": "Cycle 36 of rev-vdW-DF2's simulation at 575 °C, on each nm². Only the largest amounts are given.", "doses": [{"dose": "ZrCpCl3", "gases_given_off_less_taken_up": {"H2(g)": 3.4, "ZrCpCl3(g)": -1.4, "ZrCl4(g)": 1.0}, "left_after_its_purge": {"Si*": 6.5, "CCC*": 5.3}, "change_in_solids": {"ZrSi(s)": 0.63, "ZrSi2(s)": -0.31}}, {"dose": "SiCl4", "gases_given_off_less_taken_up": {"SiCl4(g)": -0.22, "ZrCl4(g)": 0.19, "SiCl2(g)": 0.057}, "left_after_its_purge": {"Si*": 6.6, "CCC*": 5.3}, "change_in_solids": {"ZrSi(s)": -0.49, "ZrSi2(s)": 0.32}}, {"dose": "H2", "gases_given_off_less_taken_up": {"H2(g)": -4.7, "C2H2(g)": 2.1, "C2H4(g)": 1.3, "CH3(g)": 0.018}, "left_after_its_purge": {"Si*": 6.6, "CCC*": 2.5, "C*": 0.96, "C2*": 0.37}, "change_in_solids": {}}]}, "simulated_window_up_to_400_°C": {"rev-vdW-DF2": "none", "r²SCAN+rVV10": "none", "optB88-vdW": "none", "RPBE": "none", "agreement": "No functional has one.", "rev-vdW-DF2, if every adsorbate crowds every other": "none", "rev-vdW-DF2, if a metal atom can join or leave the film with one halogen, as at a kink": "none"}}